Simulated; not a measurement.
{"formula": "BaW2TeO9", "space_group": "P2_1", "property": "Seebeck coefficient against doping and temperature", "of": {"carriers": "electrons"}, "method": {"name": "Boltzmann equation at a constant relaxation time, on HSE06's bands with spin–orbit coupling, as our own script fitted them to its levels and r²SCAN's", "program": "The DFT code and BoltzTraP2 26.3.1", "known_error": "In our only tests with gaps over 1 eV in r²SCAN, on three oxides and TiCoSb, whose gaps reach 2.2 eV, it fell short of all 14 measured coefficients, typically by a third."}, "notes": ["BoltzTraP2 interpolated the bands from 203 k-points that symmetry leaves distinct, and misses further points near the edges by about 2 meV.", "Each mass is that of one parabolic band with as many electrons and the same conductivity or Seebeck coefficient.", "The values without an axis are for grains of all orientations side by side. In so low a symmetry the axes are the conductivity's principal ones, which are found anew at each doping and temperature.", "While one sign of carrier conducts, the coefficient depends on how the relaxation time changes with energy, and not on its length. The second set of values has scattering in proportion to the density of states, which in doped crystals missed measurements by more, nearly always falling short, and sometimes had the wrong sign.", "Doping only moves the Fermi level in the static crystal's bands, which is crude at 10²¹ per cm³. Phonon drag and polarons are left out, and whether the crystal can be so doped or so heated isn't calculated.", "The remaining notes are on the crystal's structure and ground state.", "A real form can lie above another if it is made at high pressure or temperature. DFT can also misrank two forms, as r²SCAN puts rutile above anatase, and hcp Co above bcc.", "In a wide-gap oxide of Ti, V, Nb, Ta, Mo or W, the gap in r²SCAN is typically 0 to 15% below the measured edge of absorption, by our tests."], "caution": "Some of these results are doubtful; see the notes after them.", "structure": {"cell": {"a": 5.518, "b": 7.471, "c": 8.914, "beta": 90.38}, "sites": [["Ba", "2a", 0.2339, 0, 0.4372], ["W", "2a", 0.2797, 0.5201, 0.2638], ["W", "2a", 0.2777, 0.6985, 0.8243], ["Te", "2a", 0.1231, 0.2588, 0.9134], ["O", "2a", 0.0117, 0.144, 0.7037], ["O", "2a", 0.0399, 0.4813, 0.8289], ["O", "2a", 0.0494, 0.3413, 0.1254], ["O", "2a", 0.2074, 0.6779, 0.0564], ["O", "2a", 0.2123, 0.7195, 0.6314], ["O", "2a", 0.2692, 0.3719, 0.416], ["O", "2a", 0.4668, 0.9047, 0.8562], ["O", "2a", 0.4826, 0.0463, 0.1712], ["O", "2a", 0.478, 0.6844, 0.3334]], "relaxed_in": "r²SCAN", "starting_structure": "a measured one from the Crystallography Open Database"}, "values": {"net_doping_per_cm3": [1e+18, 1e+19, 1e+20, 1e+21], "seebeck_coefficient_microvolt_per_K": {"300 K": [-717, -519, -323, -140], "600 K": [-780, -582, -384, -186], "900 K": [-800, -602, -403, -201]}, "seebeck_coefficient_with_scattering_by_density_of_states_microvolt_per_K": {"300 K": [-640, -442, -250, -100], "600 K": [-754, -556, -359, -177], "900 K": [-799, -601, -403, -209]}, "seebeck_coefficient_by_axis_microvolt_per_K": {"best conducting": {"300 K": [-715, -517, -321, -138], "600 K": [-779, -581, -382, -185], "900 K": [-799, -601, -402, -201]}, "second": {"300 K": [-743, -545, -348, -158], "600 K": [-795, -597, -398, -198], "900 K": [-809, -610, -412, -209]}, "third": {"300 K": [-663, -464, -268, -78], "600 K": [-723, -525, -326, -127], "900 K": [-754, -555, -356, -156]}}, "conductivity_over_relaxation_time_1e18_per_ohm_m_s": {"300 K": [0.0086, 0.086, 0.85, 7.3], "600 K": [0.0062, 0.062, 0.62, 5.6], "900 K": [0.0049, 0.049, 0.49, 4.6]}, "conductivity_over_relaxation_time_by_axis_1e18_per_ohm_m_s": {"best conducting": {"300 K": [0.018, 0.18, 1.7, 15], "600 K": [0.013, 0.13, 1.3, 11], "900 K": [0.01, 0.1, 0.99, 9.2]}, "second": {"300 K": [0.0058, 0.058, 0.58, 5.7], "600 K": [0.005, 0.05, 0.5, 4.7], "900 K": [0.0042, 0.042, 0.42, 4.0]}, "third": {"300 K": [0.0023, 0.022, 0.21, 1.3], "600 K": [0.001, 0.01, 0.099, 0.75], "900 K": [0.00063, 0.0063, 0.062, 0.51]}}, "fermi_level_above_the_conduction_band_bottom_eV": {"300 K": [-0.15, -0.09, -0.03, 0.05], "600 K": [-0.36, -0.24, -0.12, 0.01], "900 K": [-0.59, -0.41, -0.23, -0.04]}, "conductivity_mass_in_electron_masses": {"300 K": [3.3, 3.3, 3.3, 3.9], "600 K": [4.5, 4.5, 4.6, 5.0], "900 K": [5.7, 5.7, 5.8, 6.2]}, "seebeck_mass_in_electron_masses": {"300 K": [5.6, 5.6, 5.7, 5.5], "600 K": [4.6, 4.6, 4.6, 4.2], "900 K": [3.6, 3.6, 3.5, 3.2]}, "highest_power_factor_over_relaxation_time_1e10_W_per_m_K2_s": {"300 K": 15, "600 K": 19, "900 K": 18}, "doping_at_that_power_factor_per_cm3": {"300 K": 7e+20, "600 K": 1e+21, "900 K": 1e+21}, "seebeck_coefficient_at_that_power_factor_microvolt_per_K": {"300 K": -172, "600 K": -189, "900 K": -201}, "gap_of_these_bands_eV": 4.55}, "ground_state": {"method": "r²SCAN", "program": "dft", "energy_above_hull_meV_per_atom": 8, "magnetic_order": "none"}, "notes_on_the_results": {"notes": ["The bands are r²SCAN's, corrected by a fit to HSE06's own levels at 48 k-points. Near the edges the fit misses a point that is left out of it by about 10 meV, on average.", "The bands have a gap of 4.55 eV, against a gap of 3.62 eV in r²SCAN with spin–orbit coupling.", "Within 0.3 eV of their bottom, the conduction bands have minima at the zone-boundary point k = (0.5, 0.5, −0.5) (one valley, shared by 2 bands), at Γ (one valley, 0.04 eV higher), at a point near k = (0.04, 0, −0.25) (2 valleys, in one spin–orbit branch, 0.11 eV higher), at Γ (one valley, in one spin–orbit branch, 0.14 eV higher) and further off at other points. Here k is in the reciprocal axes of the conventional cell. Near the valence band's top the fit misses one of HSE06's own levels by 39 meV. Valleys with a barrier of under 15 meV between them count as one. Where the coupling parts the spins, a valley that is named for a point may lie beside it.", "The highest power factor is sought among the dopings of 10¹⁷ to 10²¹ per cm³ that give the coefficient the carriers' own sign, and leave the Fermi level within 0.5 eV of the gap. At 900 K it is still rising at one of those limits.", "The remaining notes are on the crystal's structure and ground state.", "The crystal lies 8 meV per atom above another structure of this formula, in space group Pnma."]}, "run_times": {"this_property": ["r²SCAN+SOC single point with band energies, 8 runs (26 atoms, 24 k-points): from 25 s (bands at 6 k-points) to 72 s (bands at 49 k-points) on 16 vCPUs (AMD EPYC), summing to 7.0 min.", "Gaussian-process model of a hybrid's correction to the bands, 4 runs: 2 to 4 s each on 4 vCPUs (AMD EPYC), summing to 12 s.", "HSE06+SOC single point with band energies, 6 runs (26 atoms, 12 k-points, light settings): from 87 s (bands at 6 k-points) to 2.6 min (bands at 9 k-points) on 32 vCPUs (AMD EPYC), summing to 13 min.", "BoltzTraP2, band interpolation and Boltzmann transport (26 atoms, 46 bands, 203 irreducible k-points): 9 s on 4 vCPUs (AMD EPYC).", "BoltzTraP2, band interpolation and search for valleys (26 atoms, 46 bands, 203 irreducible k-points): 3 s on 4 vCPUs (AMD EPYC).", "Together these used 8.7 vCPU-hours."]}}